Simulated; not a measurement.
{"material": "amorphous AlPO₄", "nominal_atomic_percent": {"Al": 16.67, "O": 66.67, "P": 16.67}, "how_its_cells_were_made": "The learned potential PET-MAD-S 1.6 cooled 6 melts of about 102 atoms (starting temperature 3200 to 4300 K) at 70 to 94 K/ps, with its pressure corrected to DFT's, to 45% of their starting temperature, and then to 300 K in a few ps. VASP, in r²SCAN+rVV10 without spin, then relaxed each glass's atoms and volume at 0 K. Springs kept the hot anions from pairing. So fast a quench leaves more disorder than a real glass has, and the composition may really crystallise or unmix.", "cell": "Number 6 of 6. One cell's values scatter about the glass's.", "atoms_in_the_cell": {"Al": 17, "O": 68, "P": 17}, "structure": {"method": "A learned potential's quench, last relaxed in r²SCAN+rVV10 by our DFT code.", "cubic_cell_side_angstrom": 11.046, "positions_angstrom": {"Al": [[3.54, 10.72, 4.33], [3.13, 3.63, 0.8], [4.97, 2.88, 5.71], [1.04, 7.84, 8.4], [3.04, 3.79, 7.46], [8.47, 1.98, 3.73], [0.18, 6.77, 3.4], [5.03, 7.74, 10.8], [6.31, 9.44, 8.69], [6.78, 2.21, 10.92], [8.81, 4.36, 5.31], [4.08, 0.64, 7.39], [8.75, 10.46, 7.21], [5.09, 6.09, 6.13], [7.5, 9.2, 2.95], [0.4, 0.65, 0.76], [8.11, 7.47, 10.12]], "O": [[6.74, 10.47, 10.05], [10.56, 4.34, 5.25], [2.09, 2.78, 8.7], [3.57, 7.08, 10.14], [5.77, 0.49, 7.79], [4.38, 4.52, 6.31], [0.38, 10.13, 3.91], [4.88, 9.44, 0.35], [5.49, 1.13, 5.12], [8.4, 2.12, 0.51], [1.46, 3.18, 4.38], [1.7, 4.51, 6.46], [4.43, 4.41, 1.7], [6.43, 6.35, 7.23], [10.33, 0.51, 2.2], [4.03, 3.1, 4.12], [8.43, 6.64, 0.59], [8.44, 4.85, 6.94], [1.56, 6.31, 8.97], [0.56, 9.03, 9.54], [0.94, 8.09, 2.51], [9.39, 4.4, 0.53], [10.01, 10.58, 8.42], [2.44, 2.73, 2.17], [10.35, 10.72, 10.88], [9.41, 0.6, 4.43], [7.0, 2.15, 9.21], [10.83, 6.41, 10.91], [5.74, 6.02, 4.49], [7.91, 3.01, 4.93], [8.23, 5.68, 4.27], [4.61, 9.17, 8.16], [9.67, 9.46, 6.01], [10.17, 5.97, 2.29], [3.61, 4.97, 8.74], [2.54, 1.07, 4.08], [1.52, 10.42, 1.66], [6.43, 7.94, 9.77], [7.0, 1.25, 3.07], [6.36, 3.93, 0.25], [7.49, 9.37, 7.51], [2.29, 8.61, 7.4], [2.43, 4.99, 10.97], [10.4, 7.45, 4.77], [6.84, 10.14, 4.31], [9.14, 8.82, 9.96], [3.65, 2.18, 6.71], [3.32, 0.59, 8.94], [2.67, 9.36, 3.69], [8.54, 7.26, 6.37], [8.43, 6.41, 8.78], [6.25, 2.81, 6.97], [3.72, 10.25, 6.15], [10.89, 2.42, 0.71], [9.21, 9.47, 3.09], [7.04, 9.89, 1.43], [10.83, 7.55, 7.22], [9.34, 3.03, 2.62], [7.08, 7.51, 3.03], [5.78, 0.89, 0.62], [4.84, 10.91, 3.17], [1.58, 1.07, 10.57], [8.11, 1.07, 7.19], [1.33, 5.67, 4.21], [5.61, 6.36, 0.7], [3.62, 2.47, 10.64], [4.24, 7.68, 6.14], [6.74, 5.05, 2.44]], "P": [[1.42, 9.49, 2.84], [10.28, 9.79, 9.7], [9.54, 2.95, 1.1], [5.76, 4.94, 1.2], [2.79, 5.81, 9.72], [9.92, 7.98, 6.09], [6.08, 0.38, 3.92], [9.8, 5.94, 0.79], [2.61, 1.74, 9.7], [2.71, 2.53, 3.66], [6.08, 10.45, 0.37], [7.94, 6.19, 7.39], [6.96, 6.12, 3.61], [10.04, 10.71, 3.4], [3.72, 8.82, 6.98], [1.01, 4.49, 5.13], [6.82, 1.66, 7.78]]}}, "density": {"method": "The volume that VASP's r²SCAN+rVV10 gave after the learned potential's quench.", "known_error": "It was 4% from the measured density (root mean square) in 45 oxide glasses and dense films.", "g_per_cm3": 2.55}, "thermal_conductivity": {"method": "Calculated by the harmonic theory of Allen and Feldman, in r²SCAN+rVV10 without spin, by our plane-wave PAW DFT code. That relaxed the cell's atoms again at its volume, to 0.003 eV/Å, and found its force constants by perturbation theory, at 500 eV and Γ. They were interpolated to 4×4×4 wavevectors, with the long-ranged forces of the Born charges. A mode's diffusivity sums its couplings to the others by the heat flux, and we gave that sum's delta function a Gaussian's standard deviation of 1.5 meV, which is four spacings of the lower half of the modes. The modes have Bose–Einstein statistics, and the structure is frozen at every temperature. Anharmonicity, the long free paths of sound waves, any electrons' heat and a film's interfaces are left out.", "known_error": "It usually reads low, and it failed its check on films. For about 55 bulk oxide glasses at room temperature, it gave a median 0.8 of the measured value, and 0.65 to 1.1 for eight in ten. About a quarter of those were measured as diffusivities, which we multiplied by our own heat capacities. For 19 oxide and nitride films the median was 0.8 too, but that range was 0.5 to 1.6, and it predicted the changes between one laboratory's films no better than assuming none. In–Zn and In–Ga–Zn oxides read 0.45 to 0.75, and no oxide of Hf or Zr could be checked. Other temperatures are nearly unchecked, and the cold values can be much lower still, as Si₃N₄'s was at 100 K.", "at_300_k_w_per_m_k": 0.85, "along_x_y_and_z_at_300_k_w_per_m_k": [0.801, 0.886, 0.863], "by_temperature_w_per_m_k": {"100 K": 0.443, "150 K": 0.6, "200 K": 0.71, "250 K": 0.79, "300 K": 0.85, "400 K": 0.933, "500 K": 0.985, "600 K": 1.02}}, "dielectric_response": {"method": "Perturbation theory in r²SCAN+rVV10 by our DFT code, on a shifted 2×2×2 mesh, with the ions' part from the harmonic modes at Γ. One soft mode can dominate that part in a cell.", "known_error": "These weren't themselves checked against measurements. In 356 oxide cells both constants were a median 2% above those of a method in VASP, whose static constant erred by about 25% against measured oxides. That one was 1.6 to 1.8 times too high for five of nine films with much La or Zr, and only 0.4 to 0.6 of the four highest measured constants, those of Nb₂O₅, SrTa₂O₆, LaLuO₃ and a bismuth borate.", "electronic_dielectric_constant": 2.31, "static_dielectric_constant": 5.01, "mean_born_charges_e": {"Al": 2.86, "O": -1.59, "P": 3.49}}, "run_times": ["r²SCAN+rVV10 relaxation, perturbation theory with a field and Allen–Feldman sums in our DFT code (102 atoms): 497 s on 16 vCPUs (AMD EPYC)."]}